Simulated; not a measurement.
{"formula": "Ba2PtAu3In4", "space_group": "P-4m2", "property": "Bader charges", "method": {"name": "r²SCAN, with Bader's analysis of the density", "program": "our DFT code", "known_error": "In our tests on over 100 crystals, our DFT code's and VASP's mean charges of an element differed by 0.01 e in the median, and by about 0.3 e at most, in perchlorates, where our DFT code's match a calculation with all the electrons."}, "notes": ["Sites are numbered by element in the order of the structure's list, and are given only where an element's atoms differ by 0.05 e or more.", "A Bader charge is not an oxidation state: in a salt it's usually smaller, and in an alloy it also counts how the atoms share the space.", "Our own script averages the atoms' charges, and gives any maximum of the density on a bond between two like atoms of a non-metal or metalloid to those atoms.", "Electrons between the atoms, as in an electride, count as an atom's unless the density has a maximum there.", "The values leave out spin–orbit coupling."], "values": {"mean_charges_e": {"Ba": 1.34, "Pt": -1.09, "Au": -1.08, "In": 0.41}, "charges_of_unlike_sites_e": {"Au1": -0.87, "Au2": -1.18, "In1": 0.34, "In2": 0.33, "In3": 0.48}, "mean_basin_volumes_Å3": {"Ba": 27.2, "Pt": 27.7, "Au": 29.5, "In": 22.3}}, "structure": {"cell": {"a": 4.858, "c": 11.003}, "sites": [["Ba", "2g", 0, 0.5, 0.239], ["Pt", "1a", 0, 0, 0], ["Au", "1b", 0.5, 0.5, 0], ["Au", "2g", 0, 0.5, 0.6328], ["In", "1c", 0.5, 0.5, 0.5], ["In", "1d", 0, 0, 0.5], ["In", "2g", 0, 0.5, 0.8853]], "relaxed_in": "r²SCAN", "starting_structure": "a calculated one from the Alexandria database"}, "ground_state": {"method": "r²SCAN", "program": "our DFT code", "energy_above_hull_meV_per_atom": 26, "magnetic_order": "none"}, "run_times": {"this_property": ["Our DFT code, r²SCAN single point with Bader charges (10 atoms, 384 k-points): 69 s on 4 vCPUs (Intel Xeon)."]}}